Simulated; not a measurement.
{"material": "amorphous SiO₂/largely crystalline HfO₂ with an oxide layer of 75% Be and 25% Y", "family": "dipole layers between amorphous silica and largely crystalline hafnia", "design": {"dopant": "Be", "codopant": "Y", "share": 25}, "added_cations_1e14_per_cm2": {"Be": 5.44, "Y": 1.81}, "method": "Learned potentials made this structure. NEP89 quenched the two films, and PET-MAD relaxed them, and then, with every mass set to 25 u, melted the middle of the stack at 5000 K, held it at 3200 K for 4.5 ps, cooled it to 1400 K in 9 ps and then to 100 K, and relaxed it. r²SCAN at 500 eV (PAW, Γ point, dipole correction) then relaxed it for up to 12 steps, towards 0.12 eV/Å. Atoms tagged 0 stayed where the potentials put them, and those tagged 2 moved as one body. The undoped stacks' and crystalline oxides' values were calculated beforehand in the DFT code, with the same PAW files. A threshold shift is the vacuum step of a blank, which is the same stack with a layer of HfO₂, less this stack's.", "check_against_measurements": "This method missed its check: for six elements, differences between mean shifts were 0.32 V off, where 0.25 was allowed and predicting no change gives 0.44. That supports a large change's direction, and not its size. The other quantities are unchecked. No measured shift was compared for Be. Measured with Y alone, in other stacks: −0.14 V for 0.1 nm of its oxide, and −0.22 V for 0.7 nm (Zheng et al., IEEE Transactions on Electron Devices, 2022).", "limits": "There is no silicon channel, gate metal or fixed charge, and the layer was put at the interface by hand. The potentials have no explicit long-range electrostatics. PET-MAD's energies favour large dipoles more than r²SCAN's do, so it probably exaggerates differences between layers. The slab's free faces can set its gap. The melt's height is fixed by an assumed volume for each oxide, which the added thickness mostly repeats.", "note": "This is one small glass. Its step scatters from glass to glass by 0.6 to 1.2 V, depending on the layer, so only the mean of many is a prediction. A state's shares are as the DFT code divides it among the atoms, and another division would give other shares.", "zero_of_the_shifts": "The blank only adds HfO₂ to HfO₂, which should shift nothing, yet its vacuum step lies 0.26 ± 0.05 V from that of the stack with no layer, for an unknown cause. So the zero of these shifts is unsure by about that much, and those from the blank were mostly more negative than the measured ones. This layer's mean shift is negative from the blank and positive from the stack with no layer, so the calculation doesn't show which way it moves a threshold.", "threshold_shift_of_all_cells_V": {"mean": -0.084, "standard_error": 0.073, "cells": 128, "mean_from_the_stack_with_no_layer": 0.18}, "r2SCAN": {"vacuum_step_hafnia_less_silica_eV": -2.946, "slab_gap_eV": 3.266, "highest_filled_state_shares": {"O": 0.94, "Si": 0.04, "Hf": 0.0, "Be": 0.02, "Y": 0.0}, "lowest_empty_state_shares": {"O": 0.42, "Si": 0.0, "Hf": 0.55, "Be": 0.02, "Y": 0.0}, "threshold_shift_V": 1.122, "largest_force_left_eV_per_angstrom": 0.103, "dopants": {"Be": {"effective_coordination_number": 3.07, "oxygen_bond_angstrom": 1.561, "share_of_its_oxygens_on_Si": 0.59, "share_of_its_oxygens_on_Hf": 0.59}, "Y": {"effective_coordination_number": 4.29, "oxygen_bond_angstrom": 2.208, "share_of_its_oxygens_on_Si": 0.5, "share_of_its_oxygens_on_Hf": 0.62}}, "Si_O_Si_bridges": 41, "oxygens_on_one_Si": 14, "O_O_bonds": 0}, "structure_from_the_learned_potentials": {"cell_angstrom": [10.5, 10.5, 28.0], "elements": "O Si O O O O O O Si Si O O O Si O O O Si O O Si O O O Si Si O Si Si Si Si O O O O O O Si Si O Si O Si O O O O O Si Si O O O Si O O O Si O O Si O Si O O Si Si O O O O O Hf O O O Hf O O O O O O O O O Hf O Hf O O O O O O O Hf O O O O O Hf O Hf O O O Hf O Hf Hf Hf O O O Hf O Hf Hf O O O Hf Hf O Hf O Hf O O Hf O O O Hf O Hf Hf Hf O Hf O O Be O Be Y Be O O O O Be O Be O O Y O Be", "tags": "11000011000111110101000110110001100010001001010111000100100101010110100021211122221122221212212211122111121222221212111121122122212211111212211111111111111111111", "positions_angstrom": [[9.589, 4.054, 12.173], [0.782, 1.198, 9.366], [7.84, 9.416, 5.714], [8.157, 5.403, 7.504], [1.144, 0.239, 5.961], [3.814, 4.537, 5.702], [6.688, 8.82, 10.413], [6.644, 0.836, 9.761], [5.002, 1.686, 6.237], [2.759, 5.348, 6.664], [5.724, 2.92, 5.491], [1.782, 0.268, 10.263], [4.322, 9.856, 9.981], [2.885, 9.714, 10.778], [6.018, 4.056, 12.146], [6.603, 6.635, 11.99], [7.448, 3.324, 9.012], [5.497, 5.509, 11.587], [1.737, 1.59, 8.083], [2.167, 8.245, 10.75], [8.158, 5.497, 5.876], [0.932, 2.723, 5.763], [3.029, 6.828, 6.083], [9.282, 5.066, 9.778], [7.943, 7.998, 14.352], [9.995, 9.21, 8.767], [10.026, 8.568, 10.244], [0.005, 2.692, 11.968], [6.322, 9.556, 6.28], [4.019, 7.942, 6.698], [8.679, 4.283, 8.554], [5.409, 5.6, 9.973], [0.306, 6.389, 11.565], [1.177, 5.092, 6.563], [6.14, 9.698, 7.898], [0.122, 8.522, 5.718], [9.811, 1.364, 12.494], [4.744, 5.787, 8.56], [5.435, 4.437, 5.945], [9.903, 0.354, 8.816], [5.062, 2.717, 11.889], [5.652, 0.36, 5.62], [0.051, 3.935, 6.341], [3.657, 3.12, 12.604], [9.838, 3.474, 7.736], [5.039, 2.747, 10.241], [8.956, 8.503, 7.754], [0.432, 2.442, 10.389], [0.616, 7.918, 11.284], [6.186, 2.288, 9.166], [4.578, 7.365, 8.135], [5.369, 8.294, 5.867], [9.338, 4.465, 5.387], [6.676, 8.253, 11.917], [8.583, 6.984, 5.476], [2.973, 9.179, 6.608], [1.171, 3.078, 13.101], [1.333, 9.26, 6.565], [5.412, 1.902, 7.782], [2.797, 2.631, 15.152], [9.041, 8.372, 6.132], [3.214, 10.021, 12.397], [1.845, 1.586, 6.463], [6.435, 8.841, 17.668], [5.596, 4.886, 7.507], [2.604, 3.45, 13.769], [5.908, 9.919, 9.487], [3.397, 1.702, 6.054], [0.597, 8.742, 12.722], [3.217, 5.222, 8.247], [0.969, 8.95, 8.121], [6.674, 5.241, 5.247], [6.501, 7.812, 22.327], [4.057, 9.39, 18.75], [10.458, 6.073, 22.7], [1.64, 4.602, 17.114], [8.249, 9.576, 17.229], [3.384, 0.817, 17.297], [2.399, 9.569, 22.748], [5.204, 9.561, 22.697], [2.718, 4.314, 20.924], [10.498, 4.325, 20.737], [1.379, 9.804, 18.58], [8.339, 9.367, 15.168], [2.4, 6.064, 22.742], [7.974, 0.815, 20.936], [6.5, 0.812, 22.324], [7.646, 9.566, 22.753], [0.024, 4.288, 18.395], [0.005, 0.816, 20.74], [3.921, 2.903, 18.937], [10.45, 2.577, 22.691], [2.724, 0.814, 20.932], [6.973, 4.688, 15.035], [5.255, 7.806, 20.739], [7.976, 7.819, 20.943], [2.069, 8.991, 13.976], [1.798, 7.079, 17.898], [5.496, 8.983, 12.794], [5.247, 4.311, 20.731], [2.394, 2.568, 22.742], [4.071, 5.981, 19.189], [5.116, 10.329, 16.91], [9.507, 0.72, 16.983], [2.894, 2.887, 17.118], [0.006, 7.83, 20.748], [9.379, 4.186, 16.806], [7.97, 4.32, 20.931], [3.838, 6.063, 21.214], [7.641, 2.566, 22.742], [9.088, 6.069, 21.227], [1.25, 4.318, 22.32], [2.543, 6.272, 16.242], [5.253, 0.808, 20.736], [9.79, 6.081, 19.049], [5.203, 6.057, 22.692], [5.06, 7.586, 18.581], [4.668, 9.685, 15.18], [0.257, 7.882, 18.664], [5.843, 5.853, 16.01], [5.199, 2.564, 22.689], [8.025, 8.495, 12.809], [4.319, 4.563, 16.73], [1.256, 7.819, 22.33], [1.251, 0.818, 22.325], [6.419, 7.534, 14.836], [3.84, 9.565, 21.219], [7.646, 6.062, 22.752], [9.084, 2.569, 21.217], [6.388, 6.068, 17.895], [10.456, 9.577, 22.711], [3.834, 2.565, 21.213], [9.279, 2.572, 18.97], [4.276, 7.232, 16.74], [9.246, 9.592, 19.064], [8.222, 2.47, 16.973], [9.044, 6.844, 14.714], [6.496, 4.313, 22.319], [0.104, 0.854, 18.677], [9.092, 9.569, 21.231], [2.725, 7.817, 20.936], [5.289, 4.31, 18.664], [8.692, 2.373, 15.02], [9.675, 8.07, 16.967], [9.893, 5.254, 11.11], [1.24, 2.407, 18.236], [3.4, 6.165, 13.418], [9.751, 0.526, 14.379], [4.778, 10.415, 12.632], [6.905, 0.729, 16.87], [5.434, 1.258, 12.441], [4.08, 5.901, 12.157], [1.198, 10.341, 14.969], [2.819, 10.2, 18.252], [6.679, 3.266, 17.85], [10.188, 7.452, 15.619], [1.181, 7.41, 15.246], [2.69, 5.056, 14.281], [8.922, 4.43, 14.344], [3.621, 7.486, 14.234], [5.023, 8.41, 14.288]]}, "structure_after_r2SCAN": {"cell_angstrom": [10.5, 10.5, 28.0], "elements": "O Si O O O O O O Si Si O O O Si O O O Si O O Si O O O Si Si O Si Si Si Si O O O O O O Si Si O Si O Si O O O O O Si Si O O O Si O O O Si O O Si O Si O O Si Si O O O O O Hf O O O Hf O O O O O O O O O Hf O Hf O O O O O O O Hf O O O O O Hf O Hf O O O Hf O Hf Hf Hf O O O Hf O Hf Hf O O O Hf Hf O Hf O Hf O O Hf O O O Hf O Hf Hf Hf O Hf O O Be O Be Y Be O O O O Be O Be O O Y O Be", "tags": "11000011000111110101000110110001100010001001010111000100100101010110100021211122221122221212212211122111121222221212111121122122212211111212211111111111111111111", "positions_angstrom": [[9.649, 4.082, 12.05], [0.785, 1.196, 9.337], [7.84, 9.416, 5.714], [8.157, 5.403, 7.504], [1.144, 0.239, 5.961], [3.814, 4.537, 5.702], [6.69, 8.767, 10.301], [6.639, 0.827, 9.776], [5.002, 1.686, 6.237], [2.759, 5.348, 6.664], [5.724, 2.92, 5.491], [1.768, 0.271, 10.269], [4.311, 9.853, 9.947], [2.892, 9.733, 10.758], [5.958, 4.069, 12.18], [6.62, 6.614, 11.956], [7.448, 3.324, 9.012], [5.504, 5.506, 11.534], [1.737, 1.59, 8.083], [2.151, 8.27, 10.822], [8.158, 5.497, 5.876], [0.932, 2.723, 5.763], [3.029, 6.828, 6.083], [9.29, 5.117, 9.743], [8.092, 8.068, 14.165], [9.995, 9.21, 8.767], [10.007, 8.596, 10.254], [0.006, 2.7, 11.827], [6.322, 9.556, 6.28], [4.019, 7.942, 6.698], [8.679, 4.283, 8.554], [5.481, 5.564, 9.931], [0.256, 6.467, 11.637], [1.177, 5.092, 6.563], [6.14, 9.698, 7.898], [0.122, 8.522, 5.718], [9.791, 1.347, 12.233], [4.744, 5.787, 8.56], [5.435, 4.437, 5.945], [9.903, 0.354, 8.816], [5.038, 2.726, 11.853], [5.652, 0.36, 5.62], [0.051, 3.935, 6.341], [3.559, 3.124, 12.415], [9.838, 3.474, 7.736], [5.054, 2.748, 10.22], [8.956, 8.503, 7.754], [0.511, 2.51, 10.287], [0.576, 7.994, 11.32], [6.199, 2.277, 9.152], [4.578, 7.365, 8.135], [5.369, 8.294, 5.867], [9.338, 4.465, 5.387], [6.713, 8.226, 11.8], [8.583, 6.984, 5.476], [2.973, 9.179, 6.608], [1.097, 3.011, 13.1], [1.333, 9.26, 6.565], [5.412, 1.902, 7.782], [2.892, 2.671, 15.005], [9.041, 8.372, 6.132], [3.269, 10.059, 12.36], [1.845, 1.586, 6.463], [6.679, 8.954, 17.443], [5.596, 4.886, 7.507], [2.579, 3.461, 13.636], [5.9, 9.919, 9.462], [3.397, 1.702, 6.054], [0.561, 8.885, 12.732], [3.217, 5.222, 8.247], [0.969, 8.95, 8.121], [6.674, 5.241, 5.247], [6.805, 7.917, 22.089], [4.31, 9.484, 18.522], [10.762, 6.178, 22.463], [1.938, 4.719, 17.003], [8.482, 9.696, 17.009], [3.652, 0.925, 17.101], [2.703, 9.674, 22.51], [5.508, 9.666, 22.459], [3.022, 4.419, 20.686], [10.802, 4.43, 20.5], [1.639, 9.925, 18.354], [8.506, 9.444, 14.955], [2.704, 6.168, 22.504], [8.278, 0.92, 20.698], [6.804, 0.917, 22.086], [7.95, 9.671, 22.516], [0.292, 4.372, 18.189], [0.309, 0.921, 20.503], [4.206, 2.989, 18.738], [10.754, 2.682, 22.454], [3.028, 0.919, 20.695], [7.319, 4.68, 14.996], [5.559, 7.911, 20.501], [8.28, 7.924, 20.705], [2.16, 9.017, 13.886], [2.07, 7.256, 17.661], [5.554, 8.986, 12.676], [5.551, 4.416, 20.493], [2.698, 2.673, 22.505], [4.336, 6.071, 18.961], [5.353, 10.418, 16.672], [9.725, 0.831, 16.759], [3.142, 2.978, 16.941], [0.31, 7.935, 20.51], [9.714, 4.237, 16.564], [8.274, 4.425, 20.693], [4.142, 6.168, 20.976], [7.945, 2.67, 22.504], [9.392, 6.174, 20.989], [1.554, 4.423, 22.083], [2.776, 6.364, 16.047], [5.557, 0.913, 20.498], [10.074, 6.185, 18.818], [5.507, 6.162, 22.455], [5.315, 7.677, 18.334], [4.789, 9.729, 14.98], [0.507, 8.005, 18.42], [6.1, 5.878, 15.784], [5.503, 2.669, 22.452], [8.105, 8.501, 12.612], [4.579, 4.604, 16.492], [1.56, 7.924, 22.093], [1.555, 0.923, 22.088], [6.58, 7.59, 14.664], [4.144, 9.67, 20.982], [7.95, 6.167, 22.514], [9.388, 2.674, 20.98], [6.638, 6.154, 17.656], [10.76, 9.682, 22.474], [4.138, 2.67, 20.975], [9.549, 2.671, 18.754], [4.529, 7.294, 16.536], [9.506, 9.704, 18.839], [8.46, 2.572, 16.718], [9.186, 6.924, 14.548], [6.8, 4.418, 22.081], [0.351, 0.957, 18.435], [9.396, 9.674, 20.994], [3.029, 7.922, 20.698], [5.559, 4.403, 18.442], [8.944, 2.438, 14.783], [9.878, 8.177, 16.758], [9.92, 5.318, 11.051], [1.509, 2.502, 18.056], [3.393, 6.176, 13.273], [9.954, 0.574, 14.134], [4.831, 10.432, 12.642], [7.124, 0.842, 16.617], [5.428, 1.309, 12.489], [4.065, 5.945, 12.012], [1.376, 10.384, 14.892], [3.083, 10.306, 18.037], [6.981, 3.365, 17.707], [10.336, 7.515, 15.428], [1.316, 7.417, 15.072], [2.652, 5.07, 14.103], [9.267, 4.513, 14.217], [3.729, 7.453, 14.138], [5.133, 8.409, 14.155]]}, "run_times": ["melt and quench of 2 cells with the learned potential PET-MAD, 64 runs (161 atoms): 2,073 to 7,025 s each on 4 vCPUs (AMD EPYC, Intel Xeon).", "r²SCAN relaxation, 128 runs (161 atoms): 112 to 794 s each on 16 vCPUs (AMD EPYC, Intel Xeon).", "HSE06 single point, 4 runs (161 atoms): 350 to 705 s each on 16 vCPUs (AMD EPYC, Intel Xeon)."]}